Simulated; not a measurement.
{"formula": "ZrSe3", "space_group": "P2_1/m", "property": "band gap", "method": {"name": "HSE06, without phonons or spin–orbit coupling, but for the values that name the coupling", "program": "dft", "known_error": "In our tests on 150 semiconductors to which it gave 1 to 4 eV, HSE06 missed the measured gap by 0.3 eV on average, and was up to about 1 eV too narrow in ionic ones."}, "notes": ["HSE06's band edges were sought on its k-mesh, at points where the ground state's bands lie at or near their edges, and where its own levels pointed to a narrower gap. So a place that symmetry doesn't fix is usually taken from those bands, and is only rough.", "In our tests on 16 gaps under 4 eV, HSE06 with the coupling was 0.2 eV narrower than measured on average, and it can be 1 eV narrower in an ionic crystal.", "Coordinates of k are in the reciprocal axes of the conventional cell."], "structure": {"cell": {"a": 5.438, "b": 3.762, "c": 9.494, "beta": 97.56}, "sites": [["Zr", "2e", 0.2144, 0.25, 0.3435], ["Se", "2e", 0.0445, 0.25, 0.8267], ["Se", "2e", 0.6141, 0.25, 0.8326], ["Se", "2e", 0.737, 0.25, 0.4456]], "relaxed_in": "r²SCAN+rVV10", "starting_structure": "a measured one from the Crystallography Open Database"}, "values": {"band_gap_eV": 1.04, "gap_type": "indirect", "valence_top_at": "near k = (0.1, 0, −0.01)", "conduction_bottom_at": "zone-boundary point k = (0.5, 0, 0)", "least_direct_gap_eV": 1.38, "least_direct_gap_at": "zone-boundary point k = (0.5, 0, 0)", "band_gap_with_spin_orbit_eV": 0.98}, "measured": ["The measured optical gap is 1.1 eV, for indirect transitions, at room temperature, from a Tauc plot of absorption, on a single crystal, taken here to be of the form with space group P2_1/m (Patel et al., Bulletin of Materials Science, 2005).", "A measured optical gap includes the effect of vibrations, which usually narrow it, by as much as 1 eV in the widest gaps. The exciton's binding lowers it too, and only some calculations include that. It can lie above a calculated one where the gap is indirect or forbidden, or where it is read from a Tauc plot, which depends on the kind of transition that is assumed.", "Measured: optical gap 1.2 eV (ZrSe3 type, optical absorption)."], "ground_state": {"method": "r²SCAN+rVV10", "program": "dft", "energy_above_hull_meV_per_atom": 0, "band_gap_eV": 0.61, "magnetic_order": "none"}, "notes_on_the_results": {"notes": ["The gap with spin–orbit coupling is HSE06's, less the 0.06 eV that the coupling takes from the gap in r²SCAN on this structure."]}, "run_times": {"this_property": ["HSE06 single point with band energies (8 atoms, 80 k-points, bands at 4 k-points): 60 s on 16 vCPUs (AMD EPYC).", "r²SCAN single point, 2 runs (8 atoms): 4 s (48 k-points) and 11 s (210 k-points) on 4 vCPUs (AMD EPYC).", "r²SCAN single point with band energies (8 atoms, 120 k-points, bands at 191 k-points): 12 s on 16 vCPUs (Intel Xeon).", "r²SCAN single point with band energies, 3 runs (8 atoms, 120 k-points): from 8 s (bands at 11 k-points) to 12 s (bands at 19 k-points) on 4 vCPUs (AMD EPYC), summing to 30 s.", "r²SCAN+SOC single point with band energies (8 atoms, 80 k-points, with a search for the band edges): 1.9 min on 16 vCPUs (AMD EPYC).", "Together these used 53 vCPU-minutes.", "Of these, the runs added for a study of the band edges with spin–orbit coupling used 37 vCPU-minutes."]}}